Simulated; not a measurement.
{"formula": "KCrSnSe4", "space_group": "Pm", "property": "magnetic ground state among collinear orders", "method": {"name": "r²SCAN+rVV10", "program": "dft", "known_error": "On insulators without a U in our tests, it told rightly whether a magnet has a net moment or is an antiferromagnet in 124 of 135, missed measured ordered moments by 0.4 μB on average, and gave an order to 9 of 22 that really have none. Its competing phases and elements may have used any of our builds. Put on one zero, their energies agreed within 0.13 meV per atom in nine of ten, but about one magnetic run in fifty ended in another state."}, "notes": ["The moments are spins alone, and a site's is that within a sphere whose radius is about 0.4 of its atom's shortest bond.", "A label such as Se1 counts that element's sites, in the structure's order.", "The values with spin–orbit coupling rest on a further run, with no atom moved and the spins started along c. All the others leave it out.", "Without a U, the gap in r²SCAN+rVV10 of a compound with moments on an open d shell can be several times too narrow."], "caution": "Some of these results are doubtful; see the notes after them.", "structure": {"cell": {"a": 6.489, "b": 3.82, "c": 8.127, "beta": 106.55}, "sites": [["K", "1a", 0, 0, 0], ["Cr", "1a", 0.1403, 0, 0.5073], ["Sn", "1b", 0.6423, 0.5, 0.5049], ["Se", "1a", 0.5284, 0, 0.6984], ["Se", "1a", 0.7535, 0, 0.3114], ["Se", "1b", 0.0559, 0.5, 0.6895], ["Se", "1b", 0.2275, 0.5, 0.3257]], "relaxed_in": "r²SCAN+rVV10", "starting_structure": "a calculated one, made by putting other elements into a structure from the Materials Project or the Crystallography Open Database and relaxing it with the learned potential PET-OMat"}, "values": {"magnetic_order": "antiferromagnetic", "kind_of_order_is_decided_in_this_method": true, "net_moment_μB_per_formula_unit": 0.0, "site_moments_μB": {"Cr": [2.9, -2.9], "Se1": [0.05, -0.05], "Se2": [0.05, -0.05], "Se3": [0.08, -0.08], "Se4": [0.09, -0.09]}, "with_spin_orbit": {"sizes_of_spin_moments_μB": {"Cr": 2.9}}, "without_it_on_the_same_k_points": {"sizes_of_spin_moments_μB": {"Cr": 2.9}}, "list_of_orders": [{"order": "the ground state's order (spins opposed in none of the Cr–Cr pairs at 3.82 Å, all at 6.50 Å and none at 8.13 Å)", "energy_meV_per_magnetic_atom": -22}, {"order": "spins opposed in none of the Cr–Cr pairs at 3.82 Å, all at 6.50 Å and all at 8.13 Å", "energy_meV_per_magnetic_atom": -21}, {"order": "parallel spins", "energy_meV_per_magnetic_atom": 0}, {"order": "spins opposed in none of the Cr–Cr pairs at 3.82 Å, none at 6.50 Å and all at 8.13 Å", "energy_meV_per_magnetic_atom": 0.1}, {"order": "spins opposed in all of the Cr–Cr pairs at 3.82 Å, all at 6.50 Å and none at 8.13 Å", "energy_meV_per_magnetic_atom": 14.5}]}, "ground_state": {"method": "r²SCAN+rVV10", "program": "dft", "energy_above_hull_meV_per_atom": 0}, "notes_on_the_results": {"notes": ["By their coarse meshes of k-points, the list's energies can be several meV off.", "Spins are parallel out to 3.82 Å, and opposed in all of the Cr–Cr pairs at 6.49 Å and in all at 7.53 Å. The spins form alternating (100) layers, 6.2 Å apart.", "This is the lowest state found from nine collinear starts. The list's distances and energies, per Cr, are from rougher runs with fewer k-points, on the structure relaxed from parallel spins. With the two compared states relaxed and with the full k-points, this state lies 22 meV per Cr below parallel spins. The list leaves out further states, from +14.7 up."]}}